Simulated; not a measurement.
{"formula": "NbAs", "space_group": "P6_3/mmc", "property": "orbital make-up of the electronic states", "method": {"name": "r²SCAN, with Löwdin's projections of the states", "program": "our DFT code", "known_error": "In our tests on 61 crystals, our DFT code and VASP agreed within 0.05 eV on a centre and 1 point on a share nine times in ten, but another choice of orbitals often changes a share by 10 to 60% of itself, and typically moves a centre by 0.1 eV, or by 0.3 for an early metal's d and 0.7 for a metal's p."}, "notes": ["Our DFT code projects the states on free atoms' orbitals, made orthogonal by Löwdin's method, and our own script averages over energy, so counts and shares are approximate.", "A shell's centre is the mean energy of the middle 80% of its filled states, over all its element's atoms, and its marks are the means around their 10% and 90% points. Its count includes its share of the bonds, so a formally empty shell has one too.", "Energies are from the Fermi level, and states are counted down to −17 eV. A shell may have gaps between its marks, so its centre is a mean and needn't be a level. Weight in a distant band can pull a mark far out, and the centre too.", "Densities of states are of both spins, and are converged to about 5%, except beside narrow peaks and in dips. Those at the Fermi level are averaged over about 0.1 eV, so beside a steep edge they take in its tail.", "The rest of the states lies in shells that aren't named, such as most elements' outer s, or in no orbital, as between the atoms. Most metals' empty p shells aren't projected on, so their neighbours' counts and shares take in part of that weight."], "structure": {"cell": {"a": 3.412, "c": 6.974}, "sites": [["Nb", "2a", 0, 0, 0], ["As", "2c", "1/3", "2/3", 0.25]], "relaxed_in": "r²SCAN", "starting_structure": "a calculated one from the Alexandria database"}, "values": {"filled_shells": {"Nb 4d": {"electrons_per_atom": 4.4, "centre_eV": -2.59, "lower_mark_eV": null, "upper_mark_eV": -0.5}, "As 4s": {"electrons_per_atom": 1.5, "centre_eV": -11.66, "lower_mark_eV": -12.6, "upper_mark_eV": -9.4}, "As 4p": {"electrons_per_atom": 3.5, "centre_eV": -3.87, "lower_mark_eV": -5.7, "upper_mark_eV": -1.7}}, "states_at_the_fermi_level_per_eV_per_atom": 0.45, "mean_states_per_eV_per_atom_in_ranges_from_the_fermi_level": {"−1.5 to 0 eV": 0.69, "−0.3 to 0 eV": 0.43, "0 to 0.3 eV": 0.34, "0 to 1.5 eV": 0.47}, "shares_at_the_fermi_level_percent": {"Nb 4d": 89, "As 4p": 7, "As 4s": 1, "the rest": 3}, "states_at_the_fermi_level_per_eV_per_atom_of_its_element": {"Nb 4d": 0.8, "As 4s": 0.005, "As 4p": 0.067}}, "ground_state": {"method": "r²SCAN", "program": "our DFT code", "energy_above_hull_meV_per_atom": 77, "magnetic_order": "none"}, "notes_on_the_results": {"notes": ["Part of Nb 4d lies far down, among the s bands, which pull its lower mark down to −7.3 eV, so that isn't given as a value.", "Within 1.5 eV of the Fermi level the density of states, per eV and atom and averaged over about 0.1 eV, is highest (1.17) at −0.95 eV. It stays above half of that from −1.28 to −0.43 eV. Within 1.5 eV of the Fermi level it is lowest (0.25) at the lower end of that range.", "The remaining notes are on the crystal's structure and ground state.", "The crystal lies 77 meV per atom above another structure of this formula, a measured one (COD 1537320) in space group I4_1md."]}, "run_times": {"this_property": ["Our DFT code, r²SCAN single point with density of states (4 atoms, 720 k-points, 4,840-point k-mesh for the density of states): 15 s on 4 vCPUs (AMD EPYC)."]}}